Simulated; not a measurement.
{"formula": "RbFeSeS", "space_group": "C2/m", "property": "magnetocrystalline anisotropy and orbital moments", "method": {"name": "r²SCAN with spin–orbit coupling, in the projected form, by second variation", "program": "dft", "known_error": "On insulators with first-row d³ or high-spin d⁵ ions in our tests, it missed the measured anisotropy by up to 0.35 meV per magnetic atom. On eight of those in the DFT code, second variation missed by up to 0.13 meV, which was half of that crystal's measured value, and gave the wrong sign for one with a tiny anisotropy. r²SCAN has no unique form for spins that can tilt. On 60 random magnets with small cells, in the DFT code but with older PAW data and coarser k-meshes, the spin–orbit part in its multicollinear form, which we trust less, differed from the projected form's by a median of 21%, and had the other sign for 6. In the projected form, second variation came within 10% of self-consistent runs for 56 of the 58 of those that had both."}, "notes": ["None of the insulators with first-row d³ or high-spin d⁵ ions that we set against measurement had a measured anisotropy over 0.3 meV per magnetic atom. Where the calculated one was larger, PBE and r²SCAN have differed by as much as a factor of two or three.", "The remaining notes are on the crystal's structure and ground state.", "Without a U, the gap in r²SCAN+rVV10 of a compound with moments on an open d shell can be several times too narrow.", "r²SCAN+rVV10 can choose the wrong magnetic order, or give one to a crystal that really has none."], "structure": {"cell": {"a": 13.086, "b": 5.508, "c": 7.052, "beta": 120.5}, "sites": [["Rb", "4i", 0.1793, 0, 0.6625], ["Fe", "4g", 0, 0.2444, 0], ["Se", "4i", 0.4831, 0, 0.7189], ["S", "4i", 0.157, 0, 0.127]], "relaxed_in": "r²SCAN+rVV10", "starting_structure": "a calculated one from the Open Quantum Materials Database"}, "values": {"anisotropy_constant_MJ_per_m3": 0.6, "anisotropy_energy_meV_per_magnetic_atom": 0.41, "easy_axis": "[1 0 0.73]", "hard_axis": "[0.08 0 1]", "direction_is_clear_of_the_known_error": true, "orbital_moments_μB": {"spins along [1 0 0.73]": {"Fe": 0.066}, "spins along b": {"Fe": 0.053}}}, "ground_state": {"method": "r²SCAN+rVV10", "program": "dft", "energy_above_hull_meV_per_atom": 2, "magnetic_order": "antiferromagnetic"}, "notes_on_the_results": {"notes": ["In the calculated order, spins are opposed in all of the Fe–Fe pairs at 2.69 Å and in all at 2.82 Å. The real crystal's pattern can be another.", "Spin–orbit coupling is added to the collinear state by second variation. In r²SCAN the spin moments within atomic spheres are Fe ±3.24 μB. Without spin–orbit coupling, and on a rough k-mesh, the gap is about 1.3 eV.", "The easiest direction is [1 0 0.73]. Spins along b cost 0.41 meV per magnetic atom more, and along [0.08 0 1], the hardest, 0.70. The barrier between the first two is K = 0.60 MJ/m³.", "In meV per magnetic atom, the energy along b less that along [1 0 0.73] is made of +0.336 from spin–orbit coupling in second variation and +0.074 from the dipolar fields between the atoms (without a sample's shape). Half the change in each element's spin–orbit energy is Rb +0.002, Fe +0.211, Se +0.122, S −0.010. That splits what two elements cause together equally between them, and would add up to the first part if second order were exact.", "Orbital moments are means over a site's atoms, projected on orthogonalised (Löwdin) atomic orbitals, in second variation, and positive where parallel to the atom's spin.", "The dipolar part is summed over the spin density of the run without spin–orbit coupling. It leaves out each atom's field on itself, taking an atom to be all the points that lie nearest to it.", "In its projected form, r²SCAN sees the spin density only along the direction that is being tested, so a tilt of the spins away from that direction has no exchange field.", "The finest k-mesh has 200 points, with a smearing of 0.05 eV. The directions are compared by their free energies at that smearing. The PAW data and the cutoff, of 561 eV, are the defaults of the DFT code.", "The anisotropy is for 0 K, and includes the dipolar energy. We haven't tested the orbital moments against measurements. The anisotropy belongs to the distorted crystal, and can be quite different in space group Immm, with which the relaxation began.", "The remaining notes are on the crystal's structure and ground state.", "The crystal's relaxation began in space group Immm with 8 atoms in the primitive cell, and didn't keep that symmetry."]}, "run_times": {"this_property": ["r²SCAN single point (16 atoms, 25 k-points, spin-polarised): 52 s on 4 vCPUs (Intel Xeon).", "NumPy and SciPy, dipolar sum over the spin density: 23 s on 4 vCPUs (Intel Xeon).", "r²SCAN single point with force-theorem magnetic anisotropy, continued from the converged state, 2 runs (16 atoms, 25 k-points, spin-polarised): 3.6 min and 9.1 min (200-point k-mesh for the non-self-consistent bands) on 4 vCPUs (Intel Xeon).", "Together these used 56 vCPU-minutes."]}}